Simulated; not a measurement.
{"subject": "A step of wet etching: the Si–O bond of Si(OSiH₃)₂(OH)–OSiH₃, attacked in water by H₃PO₄ with H₃O⁺, with 3 further water molecules", "context": "The cluster is a free molecule that stands for one site of SiO₂, with no lattice to hold it. The etchant is met in hot phosphoric acid. Clusters and etchants are crossed systematically, so this needn't be a workable etch, and one step's rate isn't a film's etch rate.", "cluster_smiles": "O[Si:1](O[SiH3])(O[SiH3])[O:2][SiH3]", "etchant_smiles": "[OH:3]P(O)(O)=O.[OH3+]", "numbered_atoms": "1 is the centre, 2 leaves it, and 3 or an atom like it attacks. Protons on N, O, S and halogens are free to move, so the names are of the starting forms.", "total_charge": 1, "method": {"search": "A learned potential (OrbMol-v2), with a correction for the solvent that we fitted to DFT, searched at random for the complexes, intermediates and saddles, with protons passing directly or by way of the other molecules. It kept only paths on which the named etchant breaks the named bond, though a water may bind the centre too, and which leave the cluster's other bonds whole. So an attack by another of the molecules, on another bond or on a capping group may be faster. Most of that search ran on a quicker network that we taught to copy the potential, which then refined the lowest. All structures are closed shells, so no path by way of radicals, or of the solid's own electrons and holes, was searched.", "structures_and_vibrations": "B3LYP-D4 in PySCF, in a C-PCM continuum of water with SMD's radii (but at least 2 Å for metals), then converged the lowest candidates, followed each saddle downhill to both its ends by relaxations in short steps, and gave the vibrations, by differences of its forces. Its basis is def2-SVP on H to F, and def2-TZVP on heavier atoms without the main groups' f functions, with diffuse functions on N, chalcogens and halogens. Every structure, vibration and energy here is from DFT or beyond. ", "energies": "Final energies are single points by PySCF, in the def2-TZVPD basis with density fitting, in SMD's continuum of water at 25 °C, with SMD18's radii for Br and I and at least 2 Å for each metal. Elements past Kr have def2's scalar-relativistic core potentials, and there is no other relativity, no spin–orbit coupling and no counterpoise correction. The second continuum is C-PCM, with 1.2 times the van der Waals radii (1.32 Å for H, and at least 2.4 Å for metals) and no surface tensions. The values in a vacuum are on the same structures. There most ions with two or more negative charges don't bind their last electrons, which only the basis holds in. CCSD(T) is a composite estimate of its basis limit in a vacuum, with ωB97M-V's solvation energy added: Hartree–Fock in quadruple zeta, MP2's correlation extrapolated from triple and quadruple zeta (both by PySCF), and Psi4's DLPNO-CCSD(T) less its local MP2 in triple zeta, with its normal cut-offs, but for a tight one on pairs and looser ones on triples. The bases are jun-cc-pV(n+d)Z for H, B to F and Al to Cl, cc-pwCVnZ for the d block, and aug-cc-pwCVnZ less its highest diffuse shell for the heavier p block, with core potentials from Cu on. The d block's outer cores and the heavier p block's d shells are correlated, and other cores are frozen. On 14 small reactions of ours, the local approximation was 0.014 eV (0.6% of their mean size) from canonical CCSD(T) on average, and at most 0.04 eV (3%), and bound every complex a little too weakly.", "charges_and_bond_orders": "Charges, Wiberg's bond orders (both in intrinsic atomic orbitals) and frontier levels are ωB97M-V's in SMD. Atoms are numbered by their lines in that point's own structure, and angles are in degrees.", "free_energies": "A free energy adds to each method's energy the zero-point and thermal terms of a rigid rotor and harmonic oscillator, with Grimme's free-rotor entropy for soft modes, at 1 mol/L. Each state is the lowest arrangement that was found for it, with no symmetry number or entropy of conformers, so values are for one bond. Changes of conformer and of hydrogen bonds, the moves of protons away from an intermediate's centre or within the reactants' and products' complexes, and a metal's uptake of water are all taken to be fast.", "barriers_and_rates": "The barrier is the largest rise in free energy along the path, from the separate reactants, their complex, or any intermediate that is reached before that rise's top. B3LYP-D4, with estimated thermal terms, judges which minima off the path are so reached. But where such a minimum seemed deep enough to raise the barrier, and its way in lay within about 30 kJ/mol of that top, ωB97M-V at 25 °C settles it for all methods. Every method's barrier is along the path that is lowest by ωB97M-V, which needn't be its own lowest. Rates are Eyring's, with no tunnelling or recrossing. The continuum is that of pure water at 25 °C at every temperature, which is a rough stand-in for a hot or concentrated bath, and its own entropy is counted in the energy. Bringing molecules together costs a gas's entropy here, so a barrier from the separate reactants probably grows too fast with temperature, by roughly 15 kJ/mol in 100 K, and these rates give no reliable activation energy."}, "known_errors": "These calculations missed their check against measurements, in every method. On 31 measured rates of molecules in water, ωB97M-V's barriers are 13 kJ/mol (17%) off on average, which is over a hundredfold in rate. It orders 49 of 53 clearly different pairs of molecules' rates rightly, but its differences are about as far off as the measured ones are large. Against 19 etch rates of Si, Ge and their compounds, each taken as one site's barrier, it's 27 kJ/mol (30%) off, and orders only 16 of 21 clear pairs rightly, so it doesn't predict selectivities. Its 22 activation energies are 30 kJ/mol (51%) too low on average. No molecule tested an oxidation, fluoride's attack on Si, or any bond of Si or Ge but Si–O, and nothing tested HfO₂, ZrO₂, a low-k film or any III–V compound but AlN. For Si–O bonds, ωB97M-V's barriers are 13 kJ/mol (19%) too high on average for four methylsiloxanes with H₃O⁺ and OH⁻, but 30 (30%) too low against six etch rates of silica. In our own tests, three new searches in place of the one, with an earlier and less thorough way of following them up, moved 102 barriers by 4 kJ/mol (6%) on average, 13 of them by over 10, and by at most 26. Converging and vibrating the structures again in a triple-zeta basis on every atom moved 21 smaller cases' barriers by 1.2 kJ/mol (1.4%) on average, and by at most 4. The forces leave out the grid's response. Adding it, on a finer grid, moved 34 structures' free energies by 0.3 kJ/mol on average (0.4% of a typical barrier), and by at most 3.", "separate_reactants": {"about": "The zero of every level is the cluster alone at 1 mol/L, and the etchant together with its waters at 1 mol/L, each in the continuum. That leaves out the coming together of H₃PO₄ and H₃O⁺ from a dilute bath, whose free energy is +10 kJ/mol by ωB97M-V at 1 mol/L, from three waters round each. The etchant's waters are arranged as in a further search, for forms with fewer hydrogen bonds, whose softer vibrations lower the free energy. ", "cluster": {"centre": "Si2", "centre's_charge": 1.96, "centre's_neighbours": [{"atoms": "Si2–O7", "group": "O(Si), which leaves", "length_ang": 1.622, "bond_order": 0.72, "charge": -1.02, "hydrogen_bonds_accepted": 0}, {"atoms": "Si2–O1", "group": "OH", "length_ang": 1.63, "bond_order": 0.76, "charge": -0.91, "hydrogen_bonds_accepted": 0, "angle_from_the_leaving_atom": 111}, {"atoms": "Si2–O3", "group": "O(Si)", "length_ang": 1.622, "bond_order": 0.72, "charge": -1.02, "hydrogen_bonds_accepted": 0, "angle_from_the_leaving_atom": 109}, {"atoms": "Si2–O5", "group": "O(Si)", "length_ang": 1.616, "bond_order": 0.73, "charge": -1.02, "hydrogen_bonds_accepted": 0, "angle_from_the_leaving_atom": 110}], "highest_filled_eV": -11.045, "lowest_empty_eV": 0.694}, "etchant_with_its_waters": {"molecules": "H₄PO₄⁺ + 4 H₂O", "highest_filled_eV": -12.009, "imaginary_modes_counted_as_real_per_cm": ["22i"]}}, "mechanism": "associative: the centre takes a new group, and the bond breaks afterwards", "lowest_path_found": [{"point": "the reactants' complex", "molecules": "Si₄H₁₀O₄ + H₃PO₄ + H₃O⁺ + 3 H₂O", "free_energy_at_25_C_kJ_per_mol": {"ωB97M-V": 38.7, "PBE0-D3(BJ)": 33.4, "r²SCAN-D4": 34.4, "LC-ωPBE-D3(BJ)": 39.9, "ωB97M-V in C-PCM": 51.2}, "energy_without_thermal_terms_by_ωB97M-V_kJ_per_mol": -54.1, "centre": "Si2", "centre's_charge": 1.95, "centre's_neighbours": [{"atoms": "Si2–O7", "group": "O(Si), which leaves", "length_ang": 1.63, "bond_order": 0.71, "charge": -1.0, "hydrogen_bonds_accepted": 1}, {"atoms": "Si2–O1", "group": "OH", "length_ang": 1.647, "bond_order": 0.71, "charge": -0.86, "hydrogen_bonds_accepted": 1, "angle_from_the_leaving_atom": 111}, {"atoms": "Si2–O3", "group": "O(Si)", "length_ang": 1.611, "bond_order": 0.76, "charge": -1.01, "hydrogen_bonds_accepted": 0, "angle_from_the_leaving_atom": 110}, {"atoms": "Si2–O5", "group": "O(Si)", "length_ang": 1.6, "bond_order": 0.76, "charge": -1.01, "hydrogen_bonds_accepted": 0, "angle_from_the_leaving_atom": 107}]}, {"point": "saddle 1", "what": "Between the two ends of its descents, Si2–O9 forms.", "unstable_mode_per_cm": "84i", "that_mode_mostly_changes": ["Si2–O9"], "free_energy_at_25_C_kJ_per_mol": {"ωB97M-V": 66.1, "PBE0-D3(BJ)": 68.2, "r²SCAN-D4": 67.0, "LC-ωPBE-D3(BJ)": 69.3, "ωB97M-V in C-PCM": 83.0}, "energy_without_thermal_terms_by_ωB97M-V_kJ_per_mol": -38.6, "centre": "Si2", "centre's_charge": 1.89, "centre's_neighbours": [{"atoms": "Si2–O7", "group": "O(Si), which leaves", "length_ang": 1.631, "bond_order": 0.73, "charge": -1.0, "hydrogen_bonds_accepted": 0}, {"atoms": "Si2–O1", "group": "OH", "length_ang": 1.67, "bond_order": 0.68, "charge": -0.83, "hydrogen_bonds_accepted": 1, "angle_from_the_leaving_atom": 121}, {"atoms": "Si2–O3", "group": "O(Si)", "length_ang": 1.651, "bond_order": 0.68, "charge": -1.0, "hydrogen_bonds_accepted": 1, "angle_from_the_leaving_atom": 116}, {"atoms": "Si2–O5", "group": "O(Si)", "length_ang": 1.678, "bond_order": 0.64, "charge": -1.03, "hydrogen_bonds_accepted": 0, "angle_from_the_leaving_atom": 99}, {"atoms": "Si2–O9", "group": "O(P)", "length_ang": 2.155, "bond_order": 0.26, "charge": -0.97, "hydrogen_bonds_accepted": 0, "angle_from_the_leaving_atom": 82}]}, {"point": "intermediate 1", "what": "an adduct", "molecules": "Si₄H₁₃PO₈ + H₃O⁺ + 3 H₂O", "free_energy_at_25_C_kJ_per_mol": {"ωB97M-V": 60.2, "PBE0-D3(BJ)": 59.2, "r²SCAN-D4": 58.1, "LC-ωPBE-D3(BJ)": 60.6, "ωB97M-V in C-PCM": 79.8}, "energy_without_thermal_terms_by_ωB97M-V_kJ_per_mol": -42.8, "centre": "Si2", "centre's_charge": 1.87, "centre's_neighbours": [{"atoms": "Si2–O7", "group": "O(Si), which leaves", "length_ang": 1.65, "bond_order": 0.7, "charge": -1.01, "hydrogen_bonds_accepted": 0}, {"atoms": "Si2–O1", "group": "OH", "length_ang": 1.687, "bond_order": 0.66, "charge": -0.82, "hydrogen_bonds_accepted": 1, "angle_from_the_leaving_atom": 122}, {"atoms": "Si2–O3", "group": "O(Si)", "length_ang": 1.672, "bond_order": 0.65, "charge": -1.0, "hydrogen_bonds_accepted": 1, "angle_from_the_leaving_atom": 118}, {"atoms": "Si2–O5", "group": "O(Si)", "length_ang": 1.715, "bond_order": 0.59, "charge": -1.03, "hydrogen_bonds_accepted": 0, "angle_from_the_leaving_atom": 95}, {"atoms": "Si2–O9", "group": "O(P)", "length_ang": 1.907, "bond_order": 0.4, "charge": -0.95, "hydrogen_bonds_accepted": 0, "angle_from_the_leaving_atom": 87}]}, {"point": "saddle 2", "what": "Between the two ends of its descents, H36 moves from O16 to O5.", "unstable_mode_per_cm": "552i", "that_mode_mostly_changes": ["O5–H36", "O16–H36"], "free_energy_at_25_C_kJ_per_mol": {"ωB97M-V": 84.4, "PBE0-D3(BJ)": 81.0, "r²SCAN-D4": 77.3, "LC-ωPBE-D3(BJ)": 82.4, "ωB97M-V in C-PCM": 99.1}, "energy_without_thermal_terms_by_ωB97M-V_kJ_per_mol": -19.8, "centre": "Si2", "centre's_charge": 1.87, "centre's_neighbours": [{"atoms": "Si2–O7", "group": "O(Si), which leaves", "length_ang": 1.641, "bond_order": 0.7, "charge": -1.01, "hydrogen_bonds_accepted": 0}, {"atoms": "Si2–O1", "group": "OH", "length_ang": 1.683, "bond_order": 0.68, "charge": -0.84, "hydrogen_bonds_accepted": 1, "angle_from_the_leaving_atom": 119}, {"atoms": "Si2–O3", "group": "O(Si)", "length_ang": 1.641, "bond_order": 0.7, "charge": -1.0, "hydrogen_bonds_accepted": 0, "angle_from_the_leaving_atom": 121}, {"atoms": "Si2–O5", "group": "O(Si)", "length_ang": 1.838, "bond_order": 0.45, "charge": -0.91, "hydrogen_bonds_accepted": 1, "angle_from_the_leaving_atom": 91}, {"atoms": "Si2–O13", "group": "O(P)", "length_ang": 1.815, "bond_order": 0.47, "charge": -0.96, "hydrogen_bonds_accepted": 0, "angle_from_the_leaving_atom": 91}], "other_changing_bonds": [{"atoms": "O5–H36", "length_ang": 1.236, "bond_order": 0.39}, {"atoms": "O16–H36", "length_ang": 1.186, "bond_order": 0.44}]}, {"point": "intermediate 2", "what": "an adduct", "molecules": "Si₄H₁₃PO₈ + H₃O⁺ + 3 H₂O", "free_energy_at_25_C_kJ_per_mol": {"ωB97M-V": 78.6, "PBE0-D3(BJ)": 78.5, "r²SCAN-D4": 77.6, "LC-ωPBE-D3(BJ)": 79.2, "ωB97M-V in C-PCM": 86.5}, "energy_without_thermal_terms_by_ωB97M-V_kJ_per_mol": -28.7, "note": "It's the same molecule as intermediate 3, but for its conformer and any protons away from the centre, with a like group named as the one that leaves. So no saddle need be crossed between them.", "centre": "Si2", "centre's_charge": 1.88, "centre's_neighbours": [{"atoms": "Si2–O7", "group": "O(Si), which leaves", "length_ang": 1.631, "bond_order": 0.71, "charge": -1.01, "hydrogen_bonds_accepted": 0}, {"atoms": "Si2–O1", "group": "OH", "length_ang": 1.668, "bond_order": 0.7, "charge": -0.84, "hydrogen_bonds_accepted": 1, "angle_from_the_leaving_atom": 119}, {"atoms": "Si2–O3", "group": "O(Si)", "length_ang": 1.634, "bond_order": 0.7, "charge": -1.01, "hydrogen_bonds_accepted": 0, "angle_from_the_leaving_atom": 120}, {"atoms": "Si2–O5", "group": "OH(Si)", "length_ang": 1.976, "bond_order": 0.34, "charge": -0.84, "hydrogen_bonds_accepted": 0, "angle_from_the_leaving_atom": 87}, {"atoms": "Si2–O13", "group": "O(P)", "length_ang": 1.752, "bond_order": 0.53, "charge": -0.96, "hydrogen_bonds_accepted": 0, "angle_from_the_leaving_atom": 95}]}, {"point": "intermediate 3", "what": "an adduct", "molecules": "Si₄H₁₃PO₈ + H₃O⁺ + 3 H₂O", "free_energy_at_25_C_kJ_per_mol": {"ωB97M-V": 75.3, "PBE0-D3(BJ)": 76.2, "r²SCAN-D4": 77.1, "LC-ωPBE-D3(BJ)": 74.4, "ωB97M-V in C-PCM": 83.1}, "energy_without_thermal_terms_by_ωB97M-V_kJ_per_mol": -26.9, "note": "It's the same molecule as intermediate 2, but for its conformer and any protons away from the centre, with a like group named as the one that leaves. So no saddle need be crossed between them.", "centre": "Si2", "centre's_charge": 1.89, "centre's_neighbours": [{"atoms": "Si2–O7", "group": "OH(Si), which leaves", "length_ang": 1.999, "bond_order": 0.33, "charge": -0.83, "hydrogen_bonds_accepted": 0}, {"atoms": "Si2–O1", "group": "OH", "length_ang": 1.653, "bond_order": 0.73, "charge": -0.86, "hydrogen_bonds_accepted": 1, "angle_from_the_leaving_atom": 87}, {"atoms": "Si2–O3", "group": "O(Si)", "length_ang": 1.628, "bond_order": 0.72, "charge": -1.01, "hydrogen_bonds_accepted": 0, "angle_from_the_leaving_atom": 88}, {"atoms": "Si2–O5", "group": "O(Si)", "length_ang": 1.637, "bond_order": 0.69, "charge": -1.01, "hydrogen_bonds_accepted": 0, "angle_from_the_leaving_atom": 84}, {"atoms": "Si2–O13", "group": "O(P)", "length_ang": 1.76, "bond_order": 0.52, "charge": -0.96, "hydrogen_bonds_accepted": 0, "angle_from_the_leaving_atom": 177}]}, {"point": "saddle 3", "what": "Between the two ends of its descents, Si2–O7 breaks.", "unstable_mode_per_cm": "83i", "that_mode_mostly_changes": ["Si2–O7"], "free_energy_at_25_C_kJ_per_mol": {"ωB97M-V": 74.6, "PBE0-D3(BJ)": 76.3, "r²SCAN-D4": 77.2, "LC-ωPBE-D3(BJ)": 75.4, "ωB97M-V in C-PCM": 81.0}, "energy_without_thermal_terms_by_ωB97M-V_kJ_per_mol": -25.7, "note": "By ωB97M-V, with the thermal terms, it lies under a neighbouring minimum, and so is no barrier from that side.", "centre": "Si2", "centre's_charge": 1.9, "centre's_neighbours": [{"atoms": "Si2–O7", "group": "OH(Si), which leaves", "length_ang": 2.213, "bond_order": 0.22, "charge": -0.86, "hydrogen_bonds_accepted": 0}, {"atoms": "Si2–O1", "group": "OH", "length_ang": 1.642, "bond_order": 0.74, "charge": -0.86, "hydrogen_bonds_accepted": 1, "angle_from_the_leaving_atom": 83}, {"atoms": "Si2–O3", "group": "O(Si)", "length_ang": 1.618, "bond_order": 0.73, "charge": -1.01, "hydrogen_bonds_accepted": 0, "angle_from_the_leaving_atom": 84}, {"atoms": "Si2–O5", "group": "O(Si)", "length_ang": 1.624, "bond_order": 0.72, "charge": -1.0, "hydrogen_bonds_accepted": 0, "angle_from_the_leaving_atom": 81}, {"atoms": "Si2–O13", "group": "O(P)", "length_ang": 1.724, "bond_order": 0.56, "charge": -0.96, "hydrogen_bonds_accepted": 0, "angle_from_the_leaving_atom": 177}]}, {"point": "the products' complex", "molecules": "Si₃H₉PO₇ + SiH₄O + H₃O⁺ + 3 H₂O", "free_energy_at_25_C_kJ_per_mol": {"ωB97M-V": 46.9, "PBE0-D3(BJ)": 39.4, "r²SCAN-D4": 43.3, "LC-ωPBE-D3(BJ)": 45.0, "ωB97M-V in C-PCM": 61.2}, "energy_without_thermal_terms_by_ωB97M-V_kJ_per_mol": -52.1, "centre": "Si2", "centre's_charge": 1.95, "centre's_neighbours": [{"atoms": "Si2–O7", "group": "OH(Si), which leaves", "length_ang": 3.667, "bond_order": 0, "charge": -0.87, "hydrogen_bonds_accepted": 1}, {"atoms": "Si2–O1", "group": "OH", "length_ang": 1.642, "bond_order": 0.72, "charge": -0.86, "hydrogen_bonds_accepted": 2}, {"atoms": "Si2–O3", "group": "O(Si)", "length_ang": 1.6, "bond_order": 0.77, "charge": -1.0, "hydrogen_bonds_accepted": 0}, {"atoms": "Si2–O5", "group": "O(Si)", "length_ang": 1.6, "bond_order": 0.77, "charge": -1.0, "hydrogen_bonds_accepted": 0}, {"atoms": "Si2–O9", "group": "O(P)", "length_ang": 1.641, "bond_order": 0.67, "charge": -0.97, "hydrogen_bonds_accepted": 0}]}], "barrier": {"at_25_C_kJ_per_mol": {"ωB97M-V": 84.4, "PBE0-D3(BJ)": 81.0, "r²SCAN-D4": 77.3, "LC-ωPBE-D3(BJ)": 82.4, "ωB97M-V in C-PCM": 99.1}, "range_over_the_methods_kJ_per_mol": 21.8, "that_range_as_percent_of_ωB97M-V's_barrier": 26, "by_ωB97M-V_it_runs": "from the separate reactants to saddle 2", "its_parts_by_ωB97M-V_kJ_per_mol": {"energy_in_a_vacuum": -18.4, "the_continuum": -1.4, "zero_point_energy": 23.5, "thermal_enthalpy": -13.3, "minus_T_times_entropy": 94.0}, "the_same_rise_by_the_structures'_B3LYP-D4_kJ_per_mol": 76.6}, "rates": [{"celsius": 25, "barrier_by_ωB97M-V_kJ_per_mol": 84.4, "log10_of_the_rate_per_second_with_1_mol_per_L_of_etchant_with_its_parts_together": {"ωB97M-V": -2.0, "PBE0-D3(BJ)": -1.4, "r²SCAN-D4": -0.8, "LC-ωPBE-D3(BJ)": -1.6, "ωB97M-V in C-PCM": -4.6}}, {"celsius": 80, "barrier_by_ωB97M-V_kJ_per_mol": 99.8, "log10_of_the_rate_per_second_with_1_mol_per_L_of_etchant_with_its_parts_together": {"ωB97M-V": -1.9, "PBE0-D3(BJ)": -1.4, "r²SCAN-D4": -0.9, "LC-ωPBE-D3(BJ)": -1.6, "ωB97M-V in C-PCM": -4.1}}, {"celsius": 160, "barrier_by_ωB97M-V_kJ_per_mol": 121.9, "log10_of_the_rate_per_second_with_1_mol_per_L_of_etchant_with_its_parts_together": {"ωB97M-V": -1.7, "PBE0-D3(BJ)": -1.3, "r²SCAN-D4": -0.9, "LC-ωPBE-D3(BJ)": -1.5, "ωB97M-V in C-PCM": -3.5}}], "another_path": {"mechanism": "associative: the centre takes a new group, and the bond breaks afterwards", "points": ["the reactants' complex", {"point": "saddle 4", "what": "Between the two ends of its descents, Si2–O9 forms.", "unstable_mode_per_cm": "92i", "that_mode_mostly_changes": ["Si2–O9"], "free_energy_at_25_C_kJ_per_mol": {"ωB97M-V": 65.7, "PBE0-D3(BJ)": 68.8, "r²SCAN-D4": 70.7, "LC-ωPBE-D3(BJ)": 64.1, "ωB97M-V in C-PCM": 78.9}, "energy_without_thermal_terms_by_ωB97M-V_kJ_per_mol": -22.1, "note": "By ωB97M-V, with the thermal terms, it lies under a neighbouring minimum, and so is no barrier from that side.", "centre": "Si2", "centre's_charge": 1.91, "centre's_neighbours": [{"atoms": "Si2–O7", "group": "O(Si), which leaves", "length_ang": 1.631, "bond_order": 0.71, "charge": -1.0, "hydrogen_bonds_accepted": 1}, {"atoms": "Si2–O1", "group": "OH₂", "length_ang": 1.747, "bond_order": 0.53, "charge": -0.72, "hydrogen_bonds_accepted": 0, "angle_from_the_leaving_atom": 100}, {"atoms": "Si2–O3", "group": "O(Si)", "length_ang": 1.612, "bond_order": 0.76, "charge": -1.0, "hydrogen_bonds_accepted": 0, "angle_from_the_leaving_atom": 118}, {"atoms": "Si2–O5", "group": "O(Si)", "length_ang": 1.609, "bond_order": 0.77, "charge": -1.0, "hydrogen_bonds_accepted": 0, "angle_from_the_leaving_atom": 115}, {"atoms": "Si2–O9", "group": "O(P)", "length_ang": 2.309, "bond_order": 0.19, "charge": -0.98, "hydrogen_bonds_accepted": 0, "angle_from_the_leaving_atom": 85}]}, {"point": "intermediate 4", "what": "an adduct", "molecules": "Si₄H₁₃PO₈ + H₃O⁺ + 3 H₂O", "free_energy_at_25_C_kJ_per_mol": {"ωB97M-V": 68.0, "PBE0-D3(BJ)": 68.4, "r²SCAN-D4": 69.1, "LC-ωPBE-D3(BJ)": 68.2, "ωB97M-V in C-PCM": 82.3}, "energy_without_thermal_terms_by_ωB97M-V_kJ_per_mol": -36.9, "centre": "Si2", "centre's_charge": 1.88, "centre's_neighbours": [{"atoms": "Si2–O7", "group": "O(Si), which leaves", "length_ang": 1.653, "bond_order": 0.67, "charge": -1.0, "hydrogen_bonds_accepted": 1}, {"atoms": "Si2–O1", "group": "OH₂", "length_ang": 1.964, "bond_order": 0.36, "charge": -0.69, "hydrogen_bonds_accepted": 0, "angle_from_the_leaving_atom": 86}, {"atoms": "Si2–O3", "group": "O(Si)", "length_ang": 1.637, "bond_order": 0.72, "charge": -1.01, "hydrogen_bonds_accepted": 0, "angle_from_the_leaving_atom": 121}, {"atoms": "Si2–O5", "group": "O(Si)", "length_ang": 1.623, "bond_order": 0.73, "charge": -1.0, "hydrogen_bonds_accepted": 0, "angle_from_the_leaving_atom": 115}, {"atoms": "Si2–O9", "group": "O(P)", "length_ang": 1.782, "bond_order": 0.5, "charge": -0.96, "hydrogen_bonds_accepted": 0, "angle_from_the_leaving_atom": 95}]}, {"point": "saddle 5", "what": "Between the two ends of its descents, H28 moves from O15 to O7.", "unstable_mode_per_cm": "372i", "that_mode_mostly_changes": ["O15–H28", "O7–H28"], "free_energy_at_25_C_kJ_per_mol": {"ωB97M-V": 81.4, "PBE0-D3(BJ)": 76.2, "r²SCAN-D4": 76.0, "LC-ωPBE-D3(BJ)": 76.4, "ωB97M-V in C-PCM": 90.9}, "energy_without_thermal_terms_by_ωB97M-V_kJ_per_mol": -12.9, "note": "By ωB97M-V, with the thermal terms, it lies under a neighbouring minimum, and so is no barrier from that side.", "centre": "Si2", "centre's_charge": 1.89, "centre's_neighbours": [{"atoms": "Si2–O7", "group": "OH(Si), which leaves", "length_ang": 1.831, "bond_order": 0.46, "charge": -0.88, "hydrogen_bonds_accepted": 0}, {"atoms": "Si2–O1", "group": "OH₂", "length_ang": 1.862, "bond_order": 0.43, "charge": -0.7, "hydrogen_bonds_accepted": 0, "angle_from_the_leaving_atom": 178}, {"atoms": "Si2–O3", "group": "O(Si)", "length_ang": 1.635, "bond_order": 0.7, "charge": -1.0, "hydrogen_bonds_accepted": 0, "angle_from_the_leaving_atom": 88}, {"atoms": "Si2–O5", "group": "O(Si)", "length_ang": 1.628, "bond_order": 0.74, "charge": -1.01, "hydrogen_bonds_accepted": 0, "angle_from_the_leaving_atom": 93}, {"atoms": "Si2–O9", "group": "O(P)", "length_ang": 1.671, "bond_order": 0.64, "charge": -0.96, "hydrogen_bonds_accepted": 0, "angle_from_the_leaving_atom": 92}], "other_changing_bonds": [{"atoms": "O7–H28", "length_ang": 1.155, "bond_order": 0.47}, {"atoms": "O15–H28", "length_ang": 1.27, "bond_order": 0.36}]}, {"point": "intermediate 5", "what": "an adduct", "molecules": "Si₄H₁₄PO₈⁺ + 4 H₂O", "free_energy_at_25_C_kJ_per_mol": {"ωB97M-V": 85.3, "PBE0-D3(BJ)": 81.6, "r²SCAN-D4": 83.5, "LC-ωPBE-D3(BJ)": 81.5, "ωB97M-V in C-PCM": 93.4}, "energy_without_thermal_terms_by_ωB97M-V_kJ_per_mol": -14.5, "centre": "Si2", "centre's_charge": 1.9, "centre's_neighbours": [{"atoms": "Si2–O7", "group": "OH(Si), which leaves", "length_ang": 1.867, "bond_order": 0.42, "charge": -0.83, "hydrogen_bonds_accepted": 0}, {"atoms": "Si2–O1", "group": "OH₂", "length_ang": 1.86, "bond_order": 0.44, "charge": -0.7, "hydrogen_bonds_accepted": 0, "angle_from_the_leaving_atom": 178}, {"atoms": "Si2–O3", "group": "O(Si)", "length_ang": 1.621, "bond_order": 0.75, "charge": -1.01, "hydrogen_bonds_accepted": 0, "angle_from_the_leaving_atom": 92}, {"atoms": "Si2–O5", "group": "O(Si)", "length_ang": 1.627, "bond_order": 0.72, "charge": -1.0, "hydrogen_bonds_accepted": 0, "angle_from_the_leaving_atom": 87}, {"atoms": "Si2–O9", "group": "O(P)", "length_ang": 1.656, "bond_order": 0.65, "charge": -0.97, "hydrogen_bonds_accepted": 0, "angle_from_the_leaving_atom": 90}], "imaginary_modes_counted_as_real_per_cm": ["18i"]}, {"point": "saddle 6", "what": "Between the two ends of its descents, Si2–O7 breaks and H33 moves from O1 to O14.", "unstable_mode_per_cm": "521i", "that_mode_mostly_changes": ["O14–H33", "O1–H33"], "free_energy_at_25_C_kJ_per_mol": {"ωB97M-V": 84.5, "PBE0-D3(BJ)": 78.6, "r²SCAN-D4": 78.9, "LC-ωPBE-D3(BJ)": 79.1, "ωB97M-V in C-PCM": 93.2}, "energy_without_thermal_terms_by_ωB97M-V_kJ_per_mol": -10.9, "note": "By ωB97M-V, with the thermal terms, it lies under a neighbouring minimum, and so is no barrier from that side.", "centre": "Si2", "centre's_charge": 1.9, "centre's_neighbours": [{"atoms": "Si2–O7", "group": "OH(Si), which leaves", "length_ang": 1.94, "bond_order": 0.37, "charge": -0.83, "hydrogen_bonds_accepted": 0}, {"atoms": "Si2–O1", "group": "OH₂", "length_ang": 1.779, "bond_order": 0.52, "charge": -0.76, "hydrogen_bonds_accepted": 0, "angle_from_the_leaving_atom": 177}, {"atoms": "Si2–O3", "group": "O(Si)", "length_ang": 1.625, "bond_order": 0.75, "charge": -1.0, "hydrogen_bonds_accepted": 0, "angle_from_the_leaving_atom": 89}, {"atoms": "Si2–O5", "group": "O(Si)", "length_ang": 1.635, "bond_order": 0.7, "charge": -1.0, "hydrogen_bonds_accepted": 0, "angle_from_the_leaving_atom": 84}, {"atoms": "Si2–O9", "group": "O(P)", "length_ang": 1.663, "bond_order": 0.64, "charge": -0.97, "hydrogen_bonds_accepted": 0, "angle_from_the_leaving_atom": 87}], "other_changing_bonds": [{"atoms": "O1–H33", "length_ang": 1.198, "bond_order": 0.42}, {"atoms": "O14–H33", "length_ang": 1.214, "bond_order": 0.41}]}, "the products' complex"], "barrier_at_25_C_kJ_per_mol": {"ωB97M-V": 85.3, "PBE0-D3(BJ)": 81.6, "r²SCAN-D4": 83.5, "LC-ωPBE-D3(BJ)": 81.5, "ωB97M-V in C-PCM": 93.4}}, "net_reaction": {"about": "That bond's reaction with the neutral reagent, between separate molecules in the continuum with no explicit water, each at 1 mol/L but for water, which is pure. Against eight measured equilibria, ωB97M-V's net reactions are 28 kJ/mol (109%) too favourable for the four in which HF replaces a borate's OH, and 6 (47%) off on average for the rest.", "smiles": "O=P(O)(O)O + O[Si](O[SiH3])(O[SiH3])O[SiH3] >> O=P(O)(O)O[Si](O)(O[SiH3])O[SiH3] + O[SiH3]", "free_energy_at_25_C_kJ_per_mol": {"ωB97M-V": 7.9, "PBE0-D3(BJ)": 8.6, "r²SCAN-D4": 9.6, "LC-ωPBE-D3(BJ)": 6.5, "CCSD(T)": 9.9, "ωB97M-V in C-PCM": 12.2}, "energy_without_thermal_terms_by_ωB97M-V_kJ_per_mol": -0.2}, "other_saddles_or_held_points": {"about": "These are the structures' own B3LYP-D4 energies, with no thermal terms, above the reactants' complex. None is on the paths above.", "list": [{"between": ["intermediate 3", "intermediate 1"], "is_a_saddle": true, "energy_kJ_per_mol": 44.6, "changing_bonds_ang": ["O–H 1.24", "O–H 1.18"]}]}, "starts_in_the_search": 10230, "series": ["Si–OSiH₃, with OH or OSiH₃ on the centre, in which what changes is the number of OSiH₃ groups on the centre", "Si(OSiH₃)₂R–OSiH₃, in which what changes is the group R on the centre", "Si(OH)–OSiH₃, with OSiH₃ or NHSiH₃ on the centre, in which what changes is the number of NHSiH₃ groups on the centre", "M(OSiH₃)₂(OH)–OSiH₃, in which what changes is the element M", "Si(OSiH₃)₂(OH)–OSiH₃ with each etchant"], "structures_ang": {"the separate cluster": ["O -2.136 1.673 -0.412", "Si -0.853 0.694 -0.181", "O -0.679 -0.334 -1.424", "Si -0.400 -1.881 -1.924", "O -1.164 -0.119 1.180", "Si -0.639 -0.753 2.608", "O 0.509 1.562 -0.025", "Si 2.131 1.660 -0.311", "H -2.162 2.243 -1.194", "H -0.120 -2.741 -0.749", "H 0.766 -1.879 -2.837", "H -1.598 -2.378 -2.639", "H -0.802 -2.225 2.562", "H 0.788 -0.408 2.813", "H -1.459 -0.191 3.706", "H 2.403 2.894 -1.083", "H 2.575 0.473 -1.080", "H 2.839 1.712 0.989"], "the reactants' complex": ["O 0.602 -0.609 -2.206", "Si -0.568 0.536 -2.026", "O -0.923 1.155 -3.471", "Si -1.324 2.448 -4.421", "O -1.821 -0.181 -1.335", "Si -2.920 -1.360 -0.993", "O -0.077 1.721 -1.021", "Si 1.261 2.592 -0.548", "O 0.799 0.327 1.832", "P -0.369 -0.601 2.344", "O -1.555 0.347 2.646", "O 0.002 -1.132 3.776", "O -0.660 -1.712 1.382", "O -2.232 2.046 0.876", "O 2.853 -1.306 1.299", "O 2.213 -2.598 3.644", "O 1.083 -2.349 -0.299", "H 1.324 -0.481 -2.841", "H -0.541 2.355 -5.673", "H -2.773 2.390 -4.721", "H -1.002 3.705 -3.706", "H -3.512 -1.090 0.333", "H -3.982 -1.313 -2.027", "H -2.266 -2.687 -1.023", "H 2.410 1.681 -0.361", "H 1.577 3.582 -1.604", "H 0.913 3.284 0.709", "H 1.630 -0.165 1.573", "H -1.835 1.026 1.920", "H 0.806 -1.736 3.788", "H -2.198 2.943 1.245", "H 0.306 -2.135 0.369", "H -1.532 2.021 0.192", "H 3.777 -1.070 1.124", "H 2.829 -1.820 2.142", "H 2.792 -2.511 4.419", "H 2.062 -3.553 3.546", "H 1.902 -2.021 0.195", "H 0.950 -1.727 -1.080"], "saddle 1": ["O -0.703 1.124 -1.326", "Si -1.164 0.780 0.242", "O -1.601 -0.774 0.590", "Si -2.541 -1.909 -0.167", "O -2.688 1.471 0.116", "Si -3.770 2.153 1.140", "O -0.583 1.652 1.492", "Si 0.860 1.981 2.227", "O 0.839 -0.016 0.243", "P 1.505 -1.353 0.290", "O 1.503 -2.047 1.680", "O 3.023 -1.233 -0.083", "O 0.861 -2.413 -0.673", "O 1.392 0.766 -2.703", "O -0.629 -1.703 3.050", "O 1.167 -1.791 -3.241", "O 3.486 1.141 -1.150", "H -1.369 1.626 -1.821", "H -3.976 -1.599 0.043", "H -2.219 -3.219 0.438", "H -2.248 -1.917 -1.619", "H -3.352 3.526 1.521", "H -3.916 1.341 2.376", "H -5.079 2.223 0.447", "H 1.872 2.460 1.256", "H 1.376 0.815 2.978", "H 0.572 3.072 3.189", "H -0.519 -1.019 3.730", "H 2.215 0.933 -2.144", "H 3.286 -0.344 -0.468", "H 1.376 -0.209 -2.964", "H 0.932 -2.206 -1.650", "H 0.566 0.917 -2.103", "H -1.156 -1.283 2.338", "H 0.668 -1.920 2.268", "H 1.930 -2.237 -3.647", "H 0.412 -1.978 -3.824", "H 4.339 1.337 -1.571", "H 3.335 1.850 -0.501"], "intermediate 1": ["O -0.714 0.813 -1.414", "Si -1.073 0.533 0.210", "O -1.600 -0.982 0.683", "Si -3.019 -1.763 0.317", "O -2.652 1.174 0.028", "Si -3.590 2.168 0.925", "O -0.622 1.589 1.395", "Si 0.740 1.952 2.250", "O 0.709 -0.143 0.286", "P 1.477 -1.437 0.166", "O 1.463 -2.295 1.450", "O 2.977 -1.132 -0.128", "O 0.932 -2.376 -0.957", "O 1.427 0.865 -2.724", "O -0.434 -1.859 3.048", "O 1.584 -1.663 -3.418", "O 3.400 1.291 -1.031", "H -1.441 1.245 -1.890", "H -4.153 -1.220 1.100", "H -2.811 -3.183 0.686", "H -3.308 -1.659 -1.132", "H -3.083 3.565 0.910", "H -3.679 1.717 2.339", "H -4.954 2.158 0.341", "H 1.834 2.409 1.359", "H 1.203 0.801 3.059", "H 0.374 3.063 3.161", "H -0.227 -1.161 3.690", "H 2.196 1.082 -2.110", "H 3.193 -0.203 -0.453", "H 1.556 -0.078 -3.054", "H 1.154 -2.123 -1.905", "H 0.554 0.856 -2.154", "H -1.016 -1.440 2.378", "H 0.714 -2.118 2.153", "H 2.449 -2.008 -3.697", "H 0.959 -1.916 -4.118", "H 4.275 1.511 -1.392", "H 3.207 1.968 -0.359"], "saddle 2": ["O -1.710 0.239 0.982", "Si -0.934 -0.151 -0.460", "O -1.802 -0.698 -1.741", "Si -2.260 -2.152 -2.377", "O -1.197 1.571 -1.046", "Si -2.094 2.043 -2.379", "O 0.695 0.023 -0.565", "Si 1.877 0.599 -1.551", "O -0.258 -3.944 1.453", "P 0.376 -2.612 0.876", "O 1.077 -1.929 2.007", "O 1.358 -3.028 -0.296", "O -0.744 -1.836 0.188", "O 1.282 1.965 2.271", "O 3.009 0.071 1.567", "O -0.094 3.198 0.369", "O -0.224 0.033 3.080", "H -2.118 1.118 0.996", "H -3.167 -2.870 -1.451", "H -2.979 -1.850 -3.637", "H -1.076 -2.992 -2.672", "H -1.522 1.499 -3.628", "H -1.999 3.523 -2.395", "H -3.509 1.640 -2.232", "H 2.393 1.889 -1.039", "H 2.974 -0.392 -1.610", "H 1.333 0.804 -2.916", "H -0.767 -4.475 0.815", "H 0.369 0.847 2.896", "H 2.145 -3.529 -0.019", "H 0.462 2.737 1.075", "H 1.670 2.576 2.917", "H 2.023 1.357 1.974", "H 3.723 -0.057 2.211", "H 2.407 -0.696 1.695", "H -0.631 2.417 -0.345", "H 0.516 3.742 -0.157", "H -0.932 0.097 2.350", "H 0.327 -0.776 2.793"], "intermediate 2": ["O -1.783 0.416 0.909", "Si -0.987 -0.065 -0.476", "O -1.850 -0.457 -1.806", "Si -2.365 -1.839 -2.558", "O -1.200 1.802 -1.086", "Si -1.994 2.343 -2.473", "O 0.624 0.165 -0.592", "Si 1.846 0.490 -1.642", "O -0.484 -4.053 0.537", "P 0.056 -2.622 0.937", "O 0.026 -2.362 2.409", "O 1.519 -2.584 0.368", "O -0.867 -1.712 0.109", "O 1.509 1.392 2.325", "O 3.049 -0.783 1.559", "O 0.427 3.127 0.373", "O -0.500 0.013 3.141", "H -2.148 1.314 0.891", "H -3.325 -2.569 -1.697", "H -3.035 -1.412 -3.806", "H -1.212 -2.710 -2.879", "H -1.377 1.754 -3.678", "H -1.815 3.812 -2.471", "H -3.424 1.992 -2.376", "H 1.458 1.585 -2.563", "H 3.030 0.895 -0.854", "H 2.160 -0.723 -2.433", "H -0.044 -4.799 0.983", "H 0.328 0.579 2.924", "H 2.124 -1.910 0.809", "H 0.038 3.871 0.857", "H 2.119 0.686 1.996", "H 2.012 1.882 2.995", "H 3.833 -0.553 1.034", "H 3.400 -1.165 2.381", "H -0.588 2.424 -0.540", "H 0.808 2.532 1.062", "H -1.125 0.216 2.374", "H -0.241 -0.969 2.957"], "intermediate 3": ["O -0.106 0.943 1.569", "Si 0.570 -0.171 0.552", "O 0.022 -0.327 -0.973", "Si 0.431 -0.555 -2.548", "O 1.987 -0.879 0.964", "Si 2.565 -2.157 1.837", "O 1.751 1.300 -0.108", "Si 3.436 1.358 0.019", "O -2.605 -1.951 -0.127", "P -1.415 -2.474 0.591", "O -1.767 -3.349 1.864", "O -0.631 -3.407 -0.424", "O -0.453 -1.445 1.205", "O -3.350 0.490 -0.308", "O -2.747 1.351 2.014", "O 0.318 3.134 -1.251", "O -2.039 1.846 -2.042", "H -3.028 -0.478 -0.291", "H 1.538 -1.539 -2.633", "H -0.758 -1.072 -3.259", "H 0.870 0.721 -3.160", "H 2.050 -3.430 1.276", "H 4.039 -2.117 1.731", "H 2.153 -2.035 3.255", "H 3.829 1.311 1.440", "H 4.035 0.249 -0.748", "H 3.814 2.659 -0.578", "H 0.307 1.819 1.584", "H -2.426 -4.050 1.709", "H 0.138 -3.882 -0.062", "H 0.159 3.889 -0.660", "H -2.796 1.026 -0.987", "H -3.159 0.864 0.634", "H -1.776 1.166 1.983", "H -3.104 0.779 2.712", "H 0.726 3.514 -2.047", "H 1.258 2.054 -0.573", "H -2.604 2.531 -2.432", "H -1.233 2.316 -1.728"], "saddle 3": ["O -0.103 0.925 1.611", "Si 0.485 -0.247 0.624", "O 0.012 -0.311 -0.922", "Si 0.499 -0.529 -2.480", "O 1.922 -0.909 0.989", "Si 2.614 -2.182 1.783", "O 1.797 1.390 -0.079", "Si 3.468 1.397 0.003", "O -2.657 -1.985 -0.158", "P -1.496 -2.514 0.599", "O -1.881 -3.383 1.862", "O -0.661 -3.431 -0.384", "O -0.557 -1.473 1.245", "O -3.361 0.485 -0.307", "O -2.761 1.383 2.004", "O 0.282 3.170 -1.307", "O -2.045 1.817 -2.049", "H -3.062 -0.486 -0.296", "H 1.654 -1.459 -2.506", "H -0.635 -1.109 -3.231", "H 0.897 0.763 -3.081", "H 2.056 -3.456 1.268", "H 4.068 -2.119 1.521", "H 2.349 -2.073 3.236", "H 3.892 1.287 1.414", "H 4.020 0.277 -0.790", "H 3.922 2.688 -0.567", "H 0.369 1.771 1.595", "H -2.534 -4.085 1.694", "H 0.106 -3.890 0.005", "H 0.107 3.949 -0.753", "H -2.802 1.013 -0.991", "H -3.163 0.861 0.633", "H -1.790 1.204 1.998", "H -3.126 0.834 2.715", "H 0.673 3.523 -2.123", "H 1.305 2.114 -0.565", "H -2.617 2.480 -2.466", "H -1.247 2.310 -1.745"], "the products' complex": ["O 1.451 -0.344 -1.597", "Si 0.213 0.595 -1.066", "O 0.757 2.008 -0.552", "Si 0.653 3.516 0.114", "O -0.916 0.755 -2.189", "Si -2.463 0.622 -2.759", "O 0.778 -3.025 -1.232", "Si -0.823 -3.339 -1.599", "O -0.373 -0.303 0.176", "P -0.749 -0.329 1.707", "O -2.283 -0.099 1.790", "O -0.101 0.939 2.351", "O -0.343 -1.621 2.318", "O -3.026 1.857 0.311", "O 3.197 -0.927 0.685", "O 2.493 0.981 2.569", "O 1.651 -2.840 1.236", "H 1.919 -0.118 -2.417", "H 1.636 3.603 1.216", "H 0.977 4.507 -0.937", "H -0.716 3.749 0.626", "H -3.259 -0.238 -1.858", "H -3.056 1.973 -2.858", "H -2.387 0.010 -4.105", "H -0.893 -4.707 -2.157", "H -1.645 -3.258 -0.369", "H -1.291 -2.344 -2.591", "H 1.119 -2.130 -1.465", "H -2.634 0.690 1.236", "H 0.906 0.939 2.466", "H -3.982 1.913 0.154", "H 0.862 -2.403 1.715", "H -2.777 2.717 0.687", "H 2.803 -0.640 -0.162", "H 3.003 -0.201 1.323", "H 2.829 1.878 2.404", "H 2.824 0.740 3.450", "H 2.337 -2.066 1.065", "H 1.309 -3.061 0.314"], "saddle 4": ["O 1.074 0.958 -2.229", "Si 0.479 0.414 -0.679", "O 0.153 1.885 -0.106", "Si -0.362 2.661 1.265", "O 1.796 -0.402 -0.245", "Si 2.558 -1.045 1.079", "O -0.776 -0.504 -1.170", "Si -2.282 -0.271 -1.838", "O -0.194 -0.192 1.445", "P -1.248 -1.018 2.099", "O -2.707 -0.727 1.550", "O -1.103 -2.554 1.898", "O -1.316 -0.784 3.638", "O 1.760 -0.890 -3.835", "O -0.072 2.881 -3.427", "O 0.784 0.267 4.678", "O -0.433 -3.248 -0.477", "H 0.605 1.744 -2.707", "H -1.734 2.243 1.631", "H 0.575 2.439 2.386", "H -0.374 4.101 0.915", "H 2.637 -0.053 2.173", "H 1.891 -2.281 1.534", "H 3.928 -1.376 0.620", "H -2.961 0.849 -1.150", "H -3.030 -1.533 -1.673", "H -2.123 0.049 -3.276", "H -0.431 -2.366 -0.901", "H 2.576 -0.701 -4.327", "H 1.449 -0.402 4.912", "H 1.087 -1.057 -4.515", "H -0.470 -0.387 4.059", "H 1.361 0.246 -2.915", "H -1.034 2.748 -3.462", "H 0.049 3.723 -2.957", "H 1.206 0.803 3.985", "H -0.821 -2.866 0.961", "H 0.485 -3.558 -0.527", "H -2.984 0.206 1.588"], "intermediate 4": ["O 1.742 -1.547 1.825", "Si 0.870 -1.153 0.110", "O 1.136 -2.734 -0.217", "Si 0.803 -3.755 -1.477", "O 1.993 -0.006 -0.130", "Si 2.834 1.031 -1.084", "O -0.431 -0.669 1.009", "Si -1.870 -1.339 1.493", "O 0.054 -0.928 -1.458", "P -0.810 0.169 -2.101", "O -2.248 0.033 -1.484", "O -0.260 1.553 -2.021", "O -0.928 -0.219 -3.630", "O 2.341 0.644 3.136", "O -3.326 2.125 -0.257", "O 0.067 1.885 2.012", "O -0.866 3.056 -0.093", "H 2.531 -2.107 1.744", "H 1.341 -5.079 -1.090", "H 1.469 -3.296 -2.718", "H -0.658 -3.861 -1.696", "H 4.271 0.880 -0.747", "H 2.416 2.421 -0.798", "H 2.643 0.716 -2.518", "H -2.308 -2.357 0.513", "H -1.679 -1.979 2.817", "H -2.858 -0.245 1.608", "H -0.537 2.470 -0.883", "H 1.658 1.261 2.792", "H -0.159 0.967 1.736", "H 3.189 1.017 2.848", "H -1.194 -1.137 -3.815", "H 2.017 -0.726 2.350", "H -3.752 1.833 0.567", "H -3.997 2.641 -0.735", "H -0.464 2.660 0.760", "H -0.513 2.078 2.767", "H -1.849 2.851 -0.057", "H -2.668 0.848 -1.077"], "saddle 5": ["O -0.266 1.335 -1.564", "Si -0.531 0.758 0.187", "O -1.700 -0.256 -0.342", "Si -2.810 -0.488 -1.547", "O -0.769 2.313 0.605", "Si -1.517 3.281 1.715", "O -0.856 0.155 1.885", "Si -2.090 -0.922 2.314", "O 1.049 0.216 0.225", "P 1.928 -0.995 0.702", "O 2.344 -0.907 2.125", "O 3.149 -1.025 -0.269", "O 1.092 -2.300 0.471", "O 0.881 -0.235 -3.135", "O 0.842 0.717 3.516", "O 0.467 -2.759 -2.030", "O 3.404 0.550 -2.314", "H 0.129 2.217 -1.663", "H -3.752 -1.519 -1.061", "H -2.133 -0.959 -2.776", "H -3.531 0.777 -1.819", "H -0.648 3.455 2.901", "H -2.807 2.677 2.124", "H -1.755 4.590 1.068", "H -1.875 -2.245 1.700", "H -3.402 -0.356 1.945", "H -1.972 -1.019 3.787", "H -0.102 0.451 2.709", "H 1.830 -0.030 -2.981", "H 3.210 -0.376 -1.044", "H 0.747 -1.149 -2.792", "H 0.838 -2.502 -0.485", "H 0.213 0.679 -2.239", "H 0.624 0.413 4.413", "H 1.548 0.102 3.157", "H 1.024 -3.451 -2.423", "H -0.447 -3.066 -2.154", "H 4.227 0.376 -2.799", "H 3.417 1.500 -2.108"], "intermediate 5": ["O -1.546 2.265 -0.010", "Si -0.501 0.825 -0.550", "O 0.622 1.879 -1.055", "Si 1.959 2.109 -1.999", "O -1.719 0.248 -1.462", "Si -3.194 0.607 -2.125", "O 0.502 -0.635 -1.141", "Si 0.018 -1.766 -2.322", "O -0.355 0.304 1.016", "P -0.847 -0.775 2.046", "O -2.180 -0.458 2.615", "O 0.283 -0.793 3.131", "O -0.884 -2.159 1.329", "O -3.244 1.862 1.803", "O 2.631 -1.123 0.108", "O 2.552 0.312 2.397", "O 1.292 -3.405 0.837", "H -1.061 3.091 0.155", "H 3.170 1.735 -1.234", "H 1.861 1.283 -3.224", "H 2.006 3.544 -2.354", "H -4.205 0.742 -1.052", "H -3.104 1.863 -2.903", "H -3.540 -0.523 -3.015", "H -0.278 -1.047 -3.574", "H 1.207 -2.629 -2.480", "H -1.136 -2.545 -1.841", "H 1.398 -0.818 -0.639", "H -2.918 1.011 2.202", "H 1.166 -0.380 2.872", "H -3.196 2.522 2.512", "H 0.006 -2.644 1.148", "H -2.251 2.140 0.757", "H 3.447 -1.005 -0.403", "H 2.706 -0.551 0.915", "H 2.456 1.271 2.277", "H 3.288 0.199 3.021", "H 1.949 -2.705 0.616", "H 1.639 -3.853 1.624"], "saddle 6": ["O -1.479 2.262 -0.054", "Si -0.470 0.913 -0.624", "O 0.679 1.913 -1.192", "Si 2.026 1.989 -2.145", "O -1.595 0.260 -1.615", "Si -3.198 0.365 -2.013", "O 0.612 -0.605 -1.161", "Si 0.158 -1.772 -2.307", "O -0.336 0.353 0.936", "P -0.915 -0.673 1.968", "O -2.273 -0.297 2.446", "O 0.146 -0.688 3.119", "O -0.962 -2.082 1.307", "O -3.079 2.070 1.739", "O 2.639 -1.124 0.298", "O 2.446 0.418 2.527", "O 1.219 -3.362 0.967", "H -1.604 3.026 -0.637", "H 3.183 1.396 -1.436", "H 1.795 1.267 -3.418", "H 2.283 3.420 -2.417", "H -4.029 0.106 -0.816", "H -3.500 1.709 -2.556", "H -3.447 -0.668 -3.043", "H -0.077 -1.111 -3.603", "H 1.335 -2.666 -2.388", "H -1.024 -2.525 -1.851", "H 1.447 -0.795 -0.592", "H -2.841 1.163 2.117", "H 1.040 -0.265 2.917", "H -2.895 2.722 2.436", "H -0.074 -2.592 1.186", "H -2.285 2.216 0.832", "H 3.501 -1.065 -0.143", "H 2.676 -0.521 1.082", "H 2.358 1.373 2.369", "H 3.138 0.329 3.203", "H 1.514 -3.797 1.782", "H 1.888 -2.663 0.778"]}, "run_times": ["search by a learned potential (OrbMol-v2) plus a model of solvation (39 atoms): 1,511 s on 32 vCPUs (AMD EPYC).", "convergence of saddles, with the descents to their ends, by B3LYP-D4 in C-PCM water, in PySCF, 7 runs (39 atoms): 1,490 to 1,876 s each on 16 vCPUs (AMD EPYC, Intel Xeon).", "relaxation of the lowest candidates by B3LYP-D4 in C-PCM water, in PySCF, 9 runs (39 atoms): 418 to 1,442 s each on 16 vCPUs (AMD EPYC, Intel Xeon).", "vibrations by B3LYP-D4 in C-PCM water, in PySCF, 26 runs (39 atoms): 910 to 1,715 s each on 32 vCPUs (AMD EPYC, Intel Xeon).", "def2-TZVPD single points in PySCF, in four functionals in SMD water, and in ωB97M-V also in C-PCM and a vacuum, 16 runs (39 atoms): 717 to 1,377 s each on 16 vCPUs (AMD EPYC, Intel Xeon).", "search by a learned potential (OrbMol-v2) plus a model of solvation, 4 runs (18 to 21 atoms): 213 to 1,065 s each on 16 vCPUs (AMD EPYC, Intel Xeon).", "relaxation of the lowest candidates by B3LYP-D4 in C-PCM water, in PySCF, 4 runs (18 to 21 atoms): 169 to 395 s each on 8 vCPUs (AMD EPYC).", "vibrations by B3LYP-D4 in C-PCM water, in PySCF, 4 runs (18 to 21 atoms): 315 to 582 s each on 16 vCPUs (AMD EPYC, Intel Xeon).", "def2-TZVPD single points in PySCF, in four functionals in SMD water, and in ωB97M-V also in C-PCM and a vacuum, 6 runs (6 to 21 atoms): 39 to 501 s each on 4 vCPUs (AMD EPYC, Intel Xeon).", "search by a learned potential (OrbMol-v2) plus a model of solvation, 2 runs (6 to 8 atoms): 18 to 161 s each on 4 vCPUs (AMD EPYC).", "relaxation of the lowest candidates by B3LYP-D4 in C-PCM water, in PySCF, 2 runs (6 to 8 atoms): 17 to 66 s each on 4 vCPUs (AMD EPYC).", "vibrations by B3LYP-D4 in C-PCM water, in PySCF, 2 runs (6 to 8 atoms): 21 to 79 s each on 4 vCPUs (AMD EPYC)."]}